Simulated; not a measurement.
{"formula": "HfAl2Si", "space_group": "Cmcm", "property": "relaxed structure and formation energy", "method": {"name": "r²SCAN", "program": "dft", "known_error": "On alloys and other crystals with few anions or none in our tests, it missed measured formation enthalpies by 0.05 eV per atom and volumes by 1.5% on average. Its competing phases and elements may have used any of our builds. Put on one zero, their energies agreed within 0.13 meV per atom in nine of ten, but about one magnetic run in fifty ended in another state."}, "notes": ["A learned potential took the relaxation's first steps, and DFT finished it. No distortion of lower symmetry was looked for, except any that an order of spins or orbitals brings, so the crystal may be unstable against one.", "The values with spin–orbit coupling rest on a further run, with no atom moved. All the others leave it out.", "The hull is built from a list of measured and predicted phases of these elements, in the same method. Most of those were relaxed by a learned potential and then loosely by DFT, which in a few left the potential's cell as it was.", "In our tests the cohesive energies of 22 transition metals missed by 0.4 eV per atom on average, and a compound carries its elements' errors in proportion.", "The states at the Fermi level are averaged over about 0.1 eV.", "The formation energy is relative to hcp Hf, fcc Al and diamond Si.", "Our list of phases has no other structure of this formula, so none was compared."], "values": {"formation_energy_eV_per_atom": -0.351, "energy_above_hull_meV_per_atom": 85, "cohesive_energy_eV_per_atom": 4.9, "band_gap_eV": 0.0, "states_at_fermi_level_per_eV_per_atom": 0.29, "unenhanced_sommerfeld_coefficient_mJ_per_K2_per_mol_of_atoms": 0.67, "density_g_per_cm3": 6.63, "volume_Å3_per_atom": 16.32, "magnetic_order": "none", "formation_energy_with_spin_orbit_eV_per_atom": -0.349, "band_gap_with_spin_orbit_eV": 0.0, "states_at_fermi_level_with_spin_orbit_per_eV_per_atom": 0.29, "dimensions_of_bonding": 3, "is_polar": false, "nearest_neighbours_Å": {"Al–Si": 2.56, "Hf–Si": 2.71}, "neighbours": {"Hf": "3 Si (2 at 2.71 and 1 at 2.74 Å) and 10 Al (4 at 2.99, 4 at 3.01 and 2 at 3.24 Å)", "Al": "3 Si (2 at 2.56 and 1 at 2.57 Å), 4 Al (1 at 2.63, 1 at 2.93 and 2 at 2.98 Å) and 5 Hf (2 at 2.99, 2 at 3.01 and 1 at 3.24 Å) [distorted cuboctahedron]", "Si": "6 Al (4 at 2.56 and 2 at 2.57 Å) and 3 Hf (2 at 2.71 and 1 at 2.74 Å)"}, "shortest_distances_of_other_pairs_Å": {"Hf–Hf": 3.75, "Si–Si": 3.75}, "lowest_mixture_of_other_formulas": [{"formula": "HfAl3", "space_group": "I4/mmm", "share_of_atoms": 0.667, "formation_energy_eV_per_atom": -0.439, "structure_is_from": "the Materials Project"}, {"formula": "HfSi", "space_group": "Pnma", "share_of_atoms": 0.167, "formation_energy_eV_per_atom": -0.857, "structure_is_from": "the Materials Project"}, {"formula": "Si", "share_of_atoms": 0.167}], "energy_above_that_mixture_meV_per_atom": 85}, "structure": {"cell": {"a": 3.747, "b": 9.376, "c": 7.433}, "sites": [["Hf", "4c", 0, 0.0584, 0.25], ["Al", "8f", 0, 0.3661, 0.0526], ["Si", "4c", 0, 0.7665, 0.25]], "relaxed_in": "r²SCAN", "before_relaxation": {"source": "a calculated one from the Alexandria database", "space_group": "Cmcm", "cell": {"a": 3.753, "b": 9.446, "c": 7.524}, "sites": [["Hf", "4c", 0, 0.0571, 0.25], ["Al", "8f", 0, 0.3661, 0.0521], ["Si", "4c", 0, 0.7651, 0.25]]}}, "notes_on_the_results": {"notes": ["No moments survive from a start with parallel spins.", "Its electrons could fill whole bands, but these overlap the next by at least 1.10 eV."]}, "run_times": {"relaxation_and_ground_state": ["The learned potential PET-MAD, first guess at the structure, which DFT may not use (8 atoms): 13 s on 4 vCPUs (AMD EPYC).", "r²SCAN single point, 4 runs (8 atoms): from 8 s (240 k-points, light settings) to 18 s (800 k-points) on 4 vCPUs (AMD EPYC), summing to 50 s.", "r²SCAN relaxation, 2 runs (8 atoms): 8 s (288 k-points, 7 steps) and 11 s (800 k-points, 4 steps) on 16 vCPUs (AMD EPYC).", "r²SCAN single point with band energies (8 atoms, 432 k-points, bands at 292 k-points): 9 s on 16 vCPUs (AMD EPYC).", "r²SCAN single point with density of states (8 atoms, 144 k-points, 1,152-point k-mesh for the density of states): 14 s on 4 vCPUs (AMD EPYC).", "r²SCAN+SOC single point with density of states (8 atoms, 144 k-points, 1,152-point k-mesh for the density of states): 22 s on 16 vCPUs (AMD EPYC).", "Together these used 18 vCPU-minutes."]}}